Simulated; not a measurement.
{"formula": "FrNa2Bi", "space_group": "Pmmn", "property": "effective masses", "method": {"name": "r²SCAN+rVV10 without spin–orbit coupling or phonons, as the bare bands' conductivity masses, averaged over each edge's carriers at 300 K", "program": "The DFT code and BoltzTraP2 26.3.1", "known_error": "In our tests on two lead chalcogenides, of whose gaps spin–orbit coupling takes much, masses without it were about four times the measured ones or more."}, "notes": ["A carrier's mass is the harmonic mean over directions.", "The distance to the next band is the least at one k-point, among the states within 0.1 eV of the edge.", "Coordinates of k are in the reciprocal axes of the conventional cell.", "The remaining notes are on the crystal's structure and ground state.", "Nearly all the compounds of Fr from which the hull is built are copies of like elements' compounds, so a missing competing phase is likelier than usual.", "Without spin–orbit coupling, the gap in r²SCAN+rVV10 of a compound of Pb, Bi or Po can be far wider than the real one, as it is in PbTe and Bi₂Te₃.", "With spin–orbit coupling a gap in r²SCAN+rVV10 is usually too narrow, so it needn't be nearer the real one than the gap without."], "caution": "Some of these results are doubtful; see the notes after them.", "values": {"electron_mass_mₑ": 0.074, "electron_masses_by_direction_mₑ": {"along a": 0.058, "along c": 0.074, "along b": 0.1}, "electron_density_of_states_mass_mₑ": 0.067, "effective_density_of_conduction_states_at_300_K_per_cm3": 4.4e+17, "conduction_bottom_at": "Γ", "distance_to_the_next_conduction_band_eV": 1.03, "hole_mass_mₑ": 0.8, "hole_masses_by_direction_mₑ": {"along a": 0.32, "along b": 1.8, "along c": 11}, "hole_density_of_states_mass_mₑ": 1.9, "effective_density_of_valence_states_at_300_K_per_cm3": 6.6e+19, "valence_top_at": "zone-boundary point k = (0, 0, 0.5)", "distance_to_the_next_valence_band_eV": 0.05}, "structure": {"origin_choice": 2, "cell": {"a": 5.469, "b": 7.757, "c": 7.706}, "sites": [["Fr", "2a", 0.25, 0.25, 0.0924], ["Na", "4e", 0.25, 0.0395, 0.6065], ["Bi", "2b", 0.25, 0.75, 0.3086]], "relaxed_in": "r²SCAN+rVV10", "starting_structure": "a guess, made by putting other elements into another crystal's structure, with its cell estimated from like compounds, by learned potentials and a fit to DFT's volumes"}, "ground_state": {"method": "r²SCAN+rVV10", "program": "dft", "energy_above_hull_meV_per_atom": 0, "magnetic_order": "none"}, "notes_on_the_results": {"notes": ["Spin–orbit coupling, which is left out, takes much of HSE06's gap, so the real masses may be far from these, and even several times lighter.", "With spin–orbit coupling HSE06 leaves little or no gap, so the real crystal may be a semimetal without these band edges.", "The remaining notes are on the crystal's structure and ground state.", "Spin–orbit coupling takes the ground state's density of states at the Fermi level from 0.00 to 0.09 per eV per atom."]}, "run_times": {"this_property": ["r²SCAN+rVV10 single point with band energies (8 atoms, 72 k-points, bands at 39 k-points): 40 s on 4 vCPUs (Intel Xeon).", "r²SCAN+rVV10 single point with band energies, 5 runs (8 atoms, 72 k-points): from 11 s (bands at 249 k-points) to 35 s (bands at 250 k-points) on 16 vCPUs, summing to 2.0 min.", "BoltzTraP2, band interpolation and Boltzmann transport (8 atoms, 5 bands, 722 irreducible k-points): 20 s on 4 vCPUs (AMD EPYC).", "Together these used 36 vCPU-minutes."]}}